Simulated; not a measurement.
{"formula": "CaAcCr2O8", "space_group": "I-4m2", "property": "magnetic ordering temperature, exchange couplings and magnons", "method": {"name": "r²SCAN+U (U = 1 eV on Cr) fit to collinear orders' energies, with a classical Monte Carlo", "program": "The DFT code and UppASD 6.0.2", "known_error": "On oxides and fluorides with a U it was mostly too low, and came within a quarter of the measured ordering temperature for 7 of 9 in our first test but only 1 of 11 in a second, where it gave 0.1 to 2 times the measured one, and it was far too high for a ferromagnetic iodide."}, "notes": ["The couplings are from the energies of collinear orders, with the relaxed crystal held. 6 runs were made, in cells of up to 24 atoms. The k-meshes have 48 to 63 points.", "They are fitted to E = −Σ J e·e over pairs of unit vectors, so a positive J favours parallel spins. There are 3 couplings, out to 7.4 Å, which take in those of longer bonds. They have as many terms as there are energies, so nothing tests the fit.", "The magnons are from linear spin-wave theory without anisotropy.", "The Curie–Weiss temperature is much rougher than an ordering temperature, and can have the wrong sign where couplings compete.", "A coupling's neighbours are the number of such pairs that an atom of its first site has, on average.", "With the same couplings, quantum spins S would have mean-field and Curie–Weiss temperatures (S + 1)/S times as large as these classical ones.", "With a U the couplings and magnons may still be too strong. Classical spins order too low, which can hide that in the temperature.", "An element's sites are numbered as they come in the structure.", "The values leave out spin–orbit coupling.", "The remaining notes are on the crystal's structure and ground state.", "r²SCAN+U can choose the wrong magnetic order, or give one to a crystal that really has none."], "values": {"neel_temperature_K": 18, "mean_field_temperature_K": 24, "curie_weiss_temperature_K": -6.1, "model_keeps_the_order": true, "magnon_bandwidth_meV": 19, "fastest_magnon_speed_km_per_s": 6.9, "slowest_magnon_speed_km_per_s": 2.3, "mean_spins_with_what_they_induce_μB": {"Cr1": 1.0}, "chief_couplings": [{"pair": "Cr1–Cr1", "distance_Å": 6.19, "neighbours": 8, "spins": "opposed", "J_meV": -0.48}, {"pair": "Cr1–Cr1", "distance_Å": 6.52, "neighbours": 2, "spins": "parallel", "J_meV": -0.3}, {"pair": "Cr1–Cr1", "distance_Å": 7.44, "neighbours": 4, "spins": "parallel", "J_meV": 0.72}]}, "structure": {"cell": {"a": 7.439, "c": 6.52}, "sites": [["Ca", "2a", 0, 0, 0], ["Cr", "2b", 0, 0, 0.5], ["Cr", "2c", 0, 0.5, 0.25], ["Ac", "2d", 0, 0.5, 0.75], ["O", "8i", 0.1736, 0, 0.3322], ["O", "8i", 0.3237, 0, 0.9025]], "relaxed_in": "r²SCAN+U (U = 1 eV on Cr)", "starting_structure": "a calculated one from the Alexandria database"}, "ground_state": {"method": "r²SCAN+U", "program": "dft", "energy_above_hull_meV_per_atom": 45, "magnetic_order": "antiferromagnetic"}, "notes_on_the_results": {"notes": ["All of one atom's couplings add up to: Cr1 +6.14 meV. In such a sum each counts as positive where it favours this order. In the model, parallel spins lie 3.9 meV per spin above this order, with the structure held.", "In the model this order is stable against every small turn, so no spiral, canting or other order lies lower.", "The remaining notes are on the crystal's structure and ground state.", "In our tests on oxides of tetravalent or pentavalent Cr, so narrow a gap in r²SCAN with a U was typically a quarter of HSE06's. So it may be several times too narrow, though the only one that we could set against measurement was too wide."]}, "run_times": {"this_property": ["r²SCAN+U single point, 4 runs (24 atoms, 48 k-points, spin-polarised): 1.8 to 3.9 min each on 4 vCPUs (Intel Xeon), summing to 11 min.", "r²SCAN+U single point, 2 runs (24 atoms, 63 k-points, spin-polarised): 82 s to 1.7 min each on 16 vCPUs (Intel Xeon).", "UppASD, classical Heisenberg Monte Carlo temperature scan with the model's ground state and spin waves (2 spins and 14 couplings per cell, supercells of some thousands of spins): 19 s on 16 vCPUs (AMD EPYC).", "Together these used 1.7 vCPU-hours."]}}